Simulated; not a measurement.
{"formula": "Sc2PdAl", "space_group": "P4/mmm", "property": "relaxed structure and formation energy", "method": {"name": "r²SCAN", "program": "dft", "known_error": "On alloys and other crystals with few anions or none in our tests, it missed measured formation enthalpies by 0.05 eV per atom and volumes by 1.5% on average. Its competing phases and elements may have used any of our builds. Put on one zero, their energies agreed within 0.13 meV per atom in nine of ten, but about one magnetic run in fifty ended in another state."}, "notes": ["A learned potential took the relaxation's first steps, and DFT finished it. No distortion of lower symmetry was looked for, except any that an order of spins or orbitals brings, so the crystal may be unstable against one.", "The hull is built from a list of measured and predicted phases of these elements, in the same method. Most of those were relaxed by a learned potential and then loosely by DFT, which in a few left the potential's cell as it was.", "In our tests the cohesive energies of 22 transition metals missed by 0.4 eV per atom on average, and a compound carries its elements' errors in proportion.", "The states at the Fermi level are averaged over about 0.1 eV.", "The formation energy is relative to hcp Sc (ferromagnetic in r²SCAN, unlike the real metal; the moments lower that metal by about 40 meV per Sc atom), fcc Pd (ferromagnetic in r²SCAN, unlike the real metal; the moments lower that metal by about 10 meV per Pd atom) and fcc Al."], "structure": {"cell": {"a": 4.679, "c": 3.406}, "sites": [["Sc", "2e", 0, 0.5, 0.5], ["Pd", "1a", 0, 0, 0], ["Al", "1c", 0.5, 0.5, 0]], "relaxed_in": "r²SCAN", "before_relaxation": {"source": "a calculated one from the Alexandria database", "space_group": "P4/mmm", "cell": {"a": 4.693, "c": 3.42}, "sites": [["Sc", "2e", 0, 0.5, 0.5], ["Pd", "1a", 0, 0, 0], ["Al", "1c", 0.5, 0.5, 0]]}}, "values": {"formation_energy_eV_per_atom": -0.678, "energy_above_hull_meV_per_atom": 38, "cohesive_energy_eV_per_atom": 4.61, "band_gap_eV": 0.0, "states_at_fermi_level_per_eV_per_atom": 0.41, "unenhanced_sommerfeld_coefficient_mJ_per_K2_per_mol_of_atoms": 0.96, "density_g_per_cm3": 4.97, "volume_Å3_per_atom": 18.64, "magnetic_order": "none", "dimensions_of_bonding": 3, "is_polar": false, "nearest_neighbours_Å": {"Sc–Al": 2.89, "Sc–Pd": 2.89}, "neighbours": {"Sc": "4 Pd at 2.89 Å, 4 Al at 2.89 Å and 6 Sc (4 at 3.31 and 2 at 3.41 Å)", "Pd": "8 Sc at 2.89 Å, 4 Al at 3.31 Å and 2 Pd at 3.41 Å", "Al": "8 Sc at 2.89 Å and 4 Pd at 3.31 Å"}, "shortest_distances_of_other_pairs_Å": {"Al–Al": 3.41}, "lowest_mixture_of_other_formulas": [{"formula": "Sc11Pd4Al9", "space_group": "Cmmm", "share_of_atoms": 0.421, "formation_energy_eV_per_atom": -0.677, "structure_is_from": "Alexandria"}, {"formula": "Sc2Pd", "space_group": "Fd-3m", "share_of_atoms": 0.342, "formation_energy_eV_per_atom": -0.662, "structure_is_from": "the Materials Project"}, {"formula": "Sc6Pd5Al7", "space_group": "P6_3/mcm", "share_of_atoms": 0.237, "formation_energy_eV_per_atom": -0.864, "structure_is_by_analogy": true}], "energy_above_that_mixture_meV_per_atom": 38}, "notes_on_the_results": {"notes": ["Another structure of this formula, one from Alexandria in space group P4/mmm too but with its atoms arranged differently, lies 19 meV per atom below the crystal. That structure has a formation energy of −0.697 eV per atom and 18.6 Å³ per atom, and is listed with 4 atoms in its primitive cell. On its own mesh of k-points, that structure's gap is zero in r²SCAN.", "No lower state came from starting with parallel spins."]}, "run_times": {"relaxation_and_ground_state": ["The learned potential PET-MAD, first guess at the structure, which DFT may not use (4 atoms): 9 s on 4 vCPUs (Intel Xeon).", "r²SCAN single point, 4 runs (4 atoms): from 2 s (432 k-points, light settings) to 4 s (432 k-points, spin-polarised, light settings) on 4 vCPUs (AMD EPYC), summing to 13 s.", "r²SCAN relaxation (4 atoms, 504 k-points, 5 steps): 4 s on 4 vCPUs (AMD EPYC).", "r²SCAN relaxation (4 atoms, 2,816 k-points, 4 steps): 4 s on 16 vCPUs (AMD EPYC).", "r²SCAN single point with band energies (4 atoms, 588 k-points, bands at 265 k-points): 4 s on 4 vCPUs (AMD EPYC).", "Together these used 3.1 vCPU-minutes."]}}